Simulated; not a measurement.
{"series": "Exchange of Cp in MCp2 with H2O, in the gas", "what_changes": "the central atom, M", "about": "These values are gathered from the members' own records, and the series may have further members that aren't given here. A pair of members is compared in the methods that have both. The methods disagree on it if two put it in opposite orders, each by more than any stated margin, and it's otherwise too close to tell if one is within that margin. Signs are counted likewise. A percentage is null where the mean size is within the margin. Agreement between methods doesn't show that they're right.", "quantities": [{"quantity": "the reaction's enthalpy at 298 K, in kJ/mol", "methods_and_checks": ["Single points, in Gaussian bases, on PBE0-D3(BJ) structures, with shared vibrational and spin–orbit terms. CCSD(T) is in a triple-zeta basis, with MP2's correction to quadruple zeta. A member may never have been made. The check that follows covers only the members that are marked as within it. On 30 measured exchange enthalpies (nearly all the mean, per ligand, of replacing all of a centre's halides, methyls or hydrides with HF or water), ωB97M-V is off by a mean of 5 kJ/mol (11%), and passes the marks that were set beforehand."], "members": [{"member": "MgCp2", "ωB97M-V": 38.5, "PBE0-D3(BJ)": 46.4, "r²SCAN-D4": 43.6, "ωB97M(2)": 39.8, "CCSD(T)": 35.9}, {"member": "CaCp2", "ωB97M-V": 62.9, "PBE0-D3(BJ)": 67.5, "r²SCAN-D4": 63.0, "ωB97M(2)": 65.4, "CCSD(T)": 67.9}, {"member": "SrCp2", "ωB97M-V": 65.8, "PBE0-D3(BJ)": 69.5, "r²SCAN-D4": 64.2, "ωB97M(2)": 68.7, "CCSD(T)": 68.6}, {"member": "BaCp2", "ωB97M-V": 65.6, "PBE0-D3(BJ)": 68.7, "r²SCAN-D4": 63.7, "ωB97M(2)": 69.5, "CCSD(T)": 66.7}, {"member": "VCp2", "ωB97M-V": 118.7, "PBE0-D3(BJ)": 119.1, "r²SCAN-D4": 114.0, "ωB97M(2)": 126.3, "CCSD(T)": 122.1}, {"member": "CrCp2", "note": "ωB97M-V's reaction energy is 29 kJ/mol below CCSD(T)'s 126 (both electronic), so the main value is unsure. In ωB97M-V the quintet of CrCp2 is only 20 kJ/mol higher, which is too little to be sure of its spin. The DFT code warned of CrCp2 in CCSD(T) (reference not lowest), so that method's value is less sure. Its own record has more doubts.", "ωB97M-V": 94.5, "PBE0-D3(BJ)": 89.6, "r²SCAN-D4": 114.3, "ωB97M(2)": 154.0, "CCSD(T)": 123.1}, {"member": "MnCp2", "note": "The methods disagree on the spin of MnCp2: the doublet is lower in r²SCAN-D4 and ωB97M(2). Every value is for the sextet. ", "ωB97M-V": 39.9, "PBE0-D3(BJ)": 36.5, "r²SCAN-D4": 30.0, "ωB97M(2)": 39.8, "CCSD(T)": 37.4}, {"member": "FeCp2", "note": "ωB97M-V's reaction energy is 73 kJ/mol below CCSD(T)'s 203 (both electronic), so the main value is unsure. CCSD(T) is unsure for FeCp2, whose T1 diagnostic is 0.045. Its own record has more doubts.", "ωB97M-V": 118.8, "PBE0-D3(BJ)": 104.2, "r²SCAN-D4": 170.3, "ωB97M(2)": 325.5, "CCSD(T)": 191.7}, {"member": "RuCp2", "ωB97M-V": 271.8, "PBE0-D3(BJ)": 273.1, "r²SCAN-D4": 256.9, "ωB97M(2)": 296.0, "CCSD(T)": 283.3}, {"member": "OsCp2", "ωB97M-V": 267.1, "PBE0-D3(BJ)": 267.3, "r²SCAN-D4": 243.2, "ωB97M(2)": 286.0, "CCSD(T)": 264.4}, {"member": "CoCp2", "note": "ωB97M-V's reaction energy is 64 kJ/mol below CCSD(T)'s 155 (both electronic), so the main value is unsure. In ωB97M-V the quartet of CoCp2 is only 11 kJ/mol higher, which is too little to be sure of its spin. CCSD(T) is unsure for CoCp2, whose T1 diagnostic is 0.043. Its own record has more doubts.", "ωB97M-V": 90.8, "PBE0-D3(BJ)": 93.2, "r²SCAN-D4": 133.0, "ωB97M(2)": 226.1, "CCSD(T)": 154.5}, {"member": "NiCp2", "note": "The DFT code warned of NiCp(OH) in CCSD(T) (reference not lowest), so that method's value is less sure. Its own record has more doubts.", "ωB97M-V": 95.0, "PBE0-D3(BJ)": 96.0, "r²SCAN-D4": 100.6, "ωB97M(2)": 124.8, "CCSD(T)": 114.3}, {"member": "PdCp2", "note": "The methods disagree on the spin of PdCp2: the singlet is lower in ωB97M(2). Every value is for the triplet. In ωB97M-V the singlet of PdCp(OH) is only 9 kJ/mol higher, which is too little to be sure of its spin.", "ωB97M-V": 130.4, "PBE0-D3(BJ)": 127.8, "r²SCAN-D4": 119.7, "ωB97M(2)": 140.3, "CCSD(T)": 138.0}, {"member": "PtCp2", "ωB97M-V": 113.3, "PBE0-D3(BJ)": 115.1, "r²SCAN-D4": 99.5, "ωB97M(2)": 123.2, "CCSD(T)": 111.2}, {"member": "CuCp2", "note": "CCSD(T) is unsure for CuCp2, whose T1 diagnostic is 0.045. CCSD(T) is unsure for CuCp(OH), whose T1 diagnostic is 0.043. Its own record has more doubts.", "ωB97M-V": 56.7, "PBE0-D3(BJ)": 64.1, "r²SCAN-D4": 61.8, "ωB97M(2)": 74.5, "CCSD(T)": 75.7}, {"member": "ZnCp2", "ωB97M-V": 11.4, "PBE0-D3(BJ)": 19.0, "r²SCAN-D4": 15.9, "ωB97M(2)": 13.5, "CCSD(T)": 15.9}, {"member": "GeCp2", "ωB97M-V": -5.6, "PBE0-D3(BJ)": 6.3, "r²SCAN-D4": -5.6, "ωB97M(2)": 0.1, "CCSD(T)": 0.0}, {"member": "SnCp2", "ωB97M-V": 20.7, "PBE0-D3(BJ)": 31.9, "r²SCAN-D4": 20.6, "ωB97M(2)": 27.7, "CCSD(T)": 28.9}], "agreement": {"margin": 4.0, "all methods": {"on_each_member's_sign": {"agree": 17, "disagree": 1}, "on_each_pair's_order": {"agree": 129, "disagree": 16, "too_close_to_tell": 8}}, "PBE0-D3(BJ) against ωB97M-V": {"on_each_member's_sign": {"agree": 17, "disagree": 1}, "on_each_pair's_order": {"agree": 142, "disagree": 1, "too_close_to_tell": 10}, "mean_difference": 2.17, "mean_absolute_difference_as_percent_of_the_mean_size": 5.4, "mean_absolute_difference_in_changes_between_members_as_percent_of_their_mean_size": 8.7}, "r²SCAN-D4 against ωB97M-V": {"on_each_member's_sign": {"agree": 18, "disagree": 0}, "on_each_pair's_order": {"agree": 135, "disagree": 6, "too_close_to_tell": 12}, "mean_difference": 2.91, "mean_absolute_difference_as_percent_of_the_mean_size": 12.9, "mean_absolute_difference_in_changes_between_members_as_percent_of_their_mean_size": 24.5}, "ωB97M(2) against ωB97M-V": {"on_each_member's_sign": {"agree": 17, "disagree": 0, "too_close_to_tell": 1}, "on_each_pair's_order": {"agree": 130, "disagree": 13, "too_close_to_tell": 10}, "mean_difference": 30.3, "mean_absolute_difference_as_percent_of_the_mean_size": 32.7, "mean_absolute_difference_in_changes_between_members_as_percent_of_their_mean_size": 56.7}, "CCSD(T) against ωB97M-V": {"on_each_member's_sign": {"agree": 17, "disagree": 0, "too_close_to_tell": 1}, "on_each_pair's_order": {"agree": 135, "disagree": 9, "too_close_to_tell": 9}, "mean_difference": 13.5, "mean_absolute_difference_as_percent_of_the_mean_size": 15.8, "mean_absolute_difference_in_changes_between_members_as_percent_of_their_mean_size": 25.9}}}, {"quantity": "the saddle point's enthalpy over the separate reactants at 298 K, in kJ/mol", "methods_and_checks": ["Single points, in Gaussian bases, on PBE0-D3(BJ) structures, with shared vibrational and spin–orbit terms. CCSD(T) is in a triple-zeta basis, with MP2's correction to quadruple zeta. A member may never have been made. The check that follows covers only the members that are marked as within it. A check on 9 measured activation energies (of β-hydride elimination from alkyls of B, Al and Ga, and of the decay of SiH4, Si2H6 and GeH4) missed its marks, as only 5 gave a saddle in PBE0. With ωB97M-V added for such saddles, 9 of the same cases give one, and ωB97M-V is off by a mean of 10 kJ/mol (6.3%), and most on Si2H6, whose saddle lies under its products. Its changes between like molecules are 83% off, and too few are clear for a verdict. Any complex of the two reactants isn't calculated here. Where a Lewis acid meets a base such as NH3 or H2O, the barrier from their complex can be higher by 100 kJ/mol or more."], "members": [{"member": "MgCp2", "note": "In enthalpy the saddle lies below the separate products, so parting those takes more than this barrier.", "ωB97M-V": 24.5, "PBE0-D3(BJ)": 18.7, "r²SCAN-D4": 9.0, "ωB97M(2)": 27.3, "CCSD(T)": 27.4}, {"member": "CaCp2", "note": "In enthalpy the saddle lies below the separate products, so parting those takes more than this barrier.", "ωB97M-V": 24.7, "PBE0-D3(BJ)": 17.4, "r²SCAN-D4": 2.4, "ωB97M(2)": 24.3, "CCSD(T)": 24.8}, {"member": "SrCp2", "note": "In enthalpy the saddle lies below the separate products, so parting those takes more than this barrier.", "ωB97M-V": 19.9, "PBE0-D3(BJ)": 13.2, "r²SCAN-D4": -2.3, "ωB97M(2)": 19.9, "CCSD(T)": 16.7}, {"member": "BaCp2", "note": "In enthalpy the saddle lies below the separate products, so parting those takes more than this barrier.", "ωB97M-V": 24.8, "PBE0-D3(BJ)": 20.1, "r²SCAN-D4": 6.5, "ωB97M(2)": 26.5, "CCSD(T)": 27.1}, {"member": "VCp2", "note": "In enthalpy the saddle lies below the separate products, so parting those takes more than this barrier.", "ωB97M-V": 111.9, "PBE0-D3(BJ)": 102.5, "r²SCAN-D4": 88.0, "ωB97M(2)": 120.4, "CCSD(T)": 118.2}, {"member": "CrCp2", "note": "The saddle is a triplet, and leads to products of that spin or to their complex. Reaching the quintet product needs a change of spin, and a saddle in that spin may lie lower. ωB97M-V's reaction energy is 29 kJ/mol below CCSD(T)'s 126 (both electronic), so the main value is unsure. In ωB97M-V the quintet of CrCp2 is only 20 kJ/mol higher, which is too little to be sure of its spin. The DFT code warned of CrCp2 in CCSD(T) (reference not lowest), so that method's value is less sure. Its own record has more doubts.", "ωB97M-V": 141.7, "PBE0-D3(BJ)": 126.7, "r²SCAN-D4": 107.5, "ωB97M(2)": 156.1, "CCSD(T)": 148.8}, {"member": "MnCp2", "note": "In enthalpy the saddle lies below the separate products, so parting those takes more than this barrier. The methods disagree on the spin of MnCp2: the doublet is lower in r²SCAN-D4 and ωB97M(2). Every value is for the sextet. ", "ωB97M-V": 35.7, "PBE0-D3(BJ)": 23.2, "r²SCAN-D4": 11.8, "ωB97M(2)": 39.1, "CCSD(T)": 37.2}, {"member": "FeCp2", "note": "The saddle is a singlet, and leads to products of that spin or to their complex. Reaching the quintet product needs a change of spin, and a saddle in that spin may lie lower. ωB97M-V's reaction energy is 73 kJ/mol below CCSD(T)'s 203 (both electronic), so the main value is unsure. In ωB97M-V, the saddle is a mixture of spins (⟨S²⟩ is 0.78, against 0.00 for a pure singlet), and its energy isn't corrected for that. CCSD(T) is unsure for FeCp2, whose T1 diagnostic is 0.045. CCSD(T) is unsure for the saddle, whose T1 diagnostic is 0.061. Its own record has more doubts.", "ωB97M-V": 197.1, "PBE0-D3(BJ)": 182.4, "r²SCAN-D4": 181.7, "ωB97M(2)": 322.3, "CCSD(T)": 258.0}, {"member": "RuCp2", "note": "In enthalpy the saddle lies below the separate products, so parting those takes more than this barrier.", "ωB97M-V": 223.4, "PBE0-D3(BJ)": 206.7, "r²SCAN-D4": 178.3, "ωB97M(2)": 225.9, "CCSD(T)": 223.5}, {"member": "OsCp2", "note": "In enthalpy the saddle lies below the separate products, so parting those takes more than this barrier.", "ωB97M-V": 226.6, "PBE0-D3(BJ)": 207.5, "r²SCAN-D4": 180.4, "ωB97M(2)": 225.8, "CCSD(T)": 223.0}, {"member": "CoCp2", "note": "The saddle is a doublet, and leads to products of that spin or to their complex. Reaching the quartet product needs a change of spin, and a saddle in that spin may lie lower. ωB97M-V's reaction energy is 64 kJ/mol below CCSD(T)'s 155 (both electronic), so the main value is unsure. In ωB97M-V the quartet of CoCp2 is only 11 kJ/mol higher, which is too little to be sure of its spin. CCSD(T) is unsure for CoCp2, whose T1 diagnostic is 0.043. CCSD(T) is unsure for the saddle, whose T1 diagnostic is 0.051. Its own record has more doubts.", "ωB97M-V": 117.4, "PBE0-D3(BJ)": 106.6, "r²SCAN-D4": 96.9, "ωB97M(2)": 164.8, "CCSD(T)": 147.5}, {"member": "NiCp2", "note": "The DFT code warned of NiCp(OH) in CCSD(T) (reference not lowest), so that method's value is less sure. The DFT code warned of the saddle in CCSD(T) (reference not lowest), so that method's value is less sure.", "ωB97M-V": 104.8, "PBE0-D3(BJ)": 93.9, "r²SCAN-D4": 90.2, "ωB97M(2)": 137.1, "CCSD(T)": 127.8}, {"member": "PdCp2", "note": "In enthalpy the saddle lies below the separate products, so parting those takes more than this barrier. The methods disagree on the spin of PdCp2: the singlet is lower in ωB97M(2). Every value is for the triplet. Its own record has more doubts.", "ωB97M-V": 121.9, "PBE0-D3(BJ)": 109.0, "r²SCAN-D4": 91.6, "ωB97M(2)": 127.3, "CCSD(T)": 127.9}, {"member": "PtCp2", "note": "In enthalpy the saddle lies below the separate products, so parting those takes more than this barrier.", "ωB97M-V": 56.0, "PBE0-D3(BJ)": 45.1, "r²SCAN-D4": 31.0, "ωB97M(2)": 60.2, "CCSD(T)": 66.9}, {"member": "CuCp2", "note": "In enthalpy the saddle lies below the separate products, so parting those takes more than this barrier. CCSD(T) is unsure for CuCp2, whose T1 diagnostic is 0.045. The DFT code warned of the saddle in CCSD(T) (large singles), so that method's value is less sure. Its own record has more doubts.", "ωB97M-V": 44.2, "PBE0-D3(BJ)": 38.0, "r²SCAN-D4": 27.6, "ωB97M(2)": 61.6, "CCSD(T)": 59.2}, {"member": "ZnCp2", "ωB97M-V": 23.6, "PBE0-D3(BJ)": 10.6, "r²SCAN-D4": -3.2, "ωB97M(2)": 26.5, "CCSD(T)": 35.8}, {"member": "GeCp2", "ωB97M-V": 50.1, "PBE0-D3(BJ)": 42.2, "r²SCAN-D4": 28.0, "ωB97M(2)": 56.1, "CCSD(T)": 59.4}, {"member": "SnCp2", "ωB97M-V": 45.3, "PBE0-D3(BJ)": 38.8, "r²SCAN-D4": 24.2, "ωB97M(2)": 52.0, "CCSD(T)": 55.6}], "agreement": {"margin": 4.0, "all methods": {"on_each_member's_sign": {"agree": 15, "disagree": 0, "too_close_to_tell": 3}, "on_each_pair's_order": {"agree": 130, "disagree": 10, "too_close_to_tell": 13}}, "PBE0-D3(BJ) against ωB97M-V": {"on_each_member's_sign": {"agree": 18, "disagree": 0}, "on_each_pair's_order": {"agree": 140, "disagree": 0, "too_close_to_tell": 13}, "mean_difference": -10.6, "mean_absolute_difference_as_percent_of_the_mean_size": 12.0, "mean_absolute_difference_in_changes_between_members_as_percent_of_their_mean_size": 6.1}, "r²SCAN-D4 against ωB97M-V": {"on_each_member's_sign": {"agree": 15, "disagree": 0, "too_close_to_tell": 3}, "on_each_pair's_order": {"agree": 133, "disagree": 1, "too_close_to_tell": 19}, "mean_difference": -24.7, "mean_absolute_difference_as_percent_of_the_mean_size": 27.9, "mean_absolute_difference_in_changes_between_members_as_percent_of_their_mean_size": 12.5}, "ωB97M(2) against ωB97M-V": {"on_each_member's_sign": {"agree": 18, "disagree": 0}, "on_each_pair's_order": {"agree": 136, "disagree": 7, "too_close_to_tell": 10}, "mean_difference": 15.5, "mean_absolute_difference_as_percent_of_the_mean_size": 17.7, "mean_absolute_difference_in_changes_between_members_as_percent_of_their_mean_size": 30.2}, "CCSD(T) against ωB97M-V": {"on_each_member's_sign": {"agree": 18, "disagree": 0}, "on_each_pair's_order": {"agree": 135, "disagree": 4, "too_close_to_tell": 14}, "mean_difference": 10.6, "mean_absolute_difference_as_percent_of_the_mean_size": 12.9, "mean_absolute_difference_in_changes_between_members_as_percent_of_their_mean_size": 18.8}}}]}